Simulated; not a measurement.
{"formula": "Y13Ru2", "space_group": "P-1", "property": "orbital make-up of the electronic states", "method": {"name": "r²SCAN, with Löwdin's projections of the states", "program": "our DFT code", "known_error": "In our tests on 61 crystals, our DFT code and VASP agreed within 0.05 eV on a centre and 1 point on a share nine times in ten, but another choice of orbitals often changes a share by 10 to 60% of itself, and typically moves a centre by 0.1 eV, or by 0.3 for an early metal's d and 0.7 for a metal's p."}, "notes": ["Our DFT code projects the states on free atoms' orbitals, made orthogonal by Löwdin's method, and our own script averages over energy, so counts and shares are approximate.", "A shell's centre is the mean energy of the middle 80% of its filled states, over all its element's atoms, and its marks are the means around their 10% and 90% points. Its count includes its share of the bonds, so a formally empty shell has one too.", "Energies are from the Fermi level, and states are counted down to −12 eV, or −17 for Y 4d. A shell may have gaps between its marks, so its centre is a mean and needn't be a level. Weight in a distant band can pull a mark far out, and the centre too.", "Densities of states are of both spins, and are converged to about 5%, except beside narrow peaks and in dips. Those at the Fermi level are averaged over about 0.1 eV, so beside a steep edge they take in its tail.", "The rest of the states lies in shells that aren't named, such as most elements' outer s, or in no orbital, as between the atoms. Most metals' empty p shells aren't projected on, so their neighbours' counts and shares take in part of that weight.", "The d shell of Y is wide enough to take in part of the neighbours' states, so its weight in the filled states and at the Fermi level can be too high.", "The remaining notes are on the crystal's structure and ground state.", "r²SCAN can give a metal moments that are too large, or that the real one lacks, and can choose the wrong order."], "structure": {"cell": {"a": 6.398, "b": 8.284, "c": 9.831, "alpha": 64.92, "beta": 89.17, "gamma": 82.53}, "sites": [["Y", "1a", 0, 0, 0], ["Y", "2i", 0.0643, 0.5238, 0.3132], ["Y", "2i", 0.1678, 0.0679, 0.6095], ["Y", "2i", 0.227, 0.6176, 0.9297], ["Y", "2i", 0.311, 0.1617, 0.2288], ["Y", "2i", 0.4003, 0.6788, 0.5536], ["Y", "2i", 0.4473, 0.2324, 0.8506], ["Ru", "2i", 0.1968, 0.8362, 0.2803]], "relaxed_in": "r²SCAN", "starting_structure": "a calculated one from the Alexandria database"}, "values": {"filled_shells": {"Y 4d": {"electrons_per_atom": 2.0, "centre_eV": -1.32, "lower_mark_eV": -2.7, "upper_mark_eV": -0.2}, "Ru 4d": {"electrons_per_atom": 7.5, "centre_eV": -2.39, "lower_mark_eV": -2.7, "upper_mark_eV": -1.6}}, "states_at_the_fermi_level_per_eV_per_atom": 0.9, "mean_states_per_eV_per_atom_in_ranges_from_the_fermi_level": {"−1.5 to 0 eV": 0.89, "−0.3 to 0 eV": 0.84, "0 to 0.3 eV": 1.02, "0 to 1.5 eV": 1.35}, "shares_at_the_fermi_level_percent": {"Y 4d": 83, "Ru 4d": 3, "the rest": 14}, "states_at_the_fermi_level_per_eV_per_atom_of_its_element": {"Y 4d": 0.86, "Ru 4d": 0.2}}, "ground_state": {"method": "r²SCAN", "program": "our DFT code", "energy_above_hull_meV_per_atom": 52, "magnetic_order": "antiferromagnetic"}, "notes_on_the_results": {"notes": ["Within 1.5 eV of the Fermi level the density of states, per eV and atom and averaged over about 0.1 eV, is highest (1.68) at +1.40 eV. Within 1.5 eV of the Fermi level it is lowest (0.65) at −0.40 eV."]}, "run_times": {"this_property": ["Our DFT code, r²SCAN single point with density of states (30 atoms, 90 k-points, 352-point k-mesh for the density of states, spin-polarised): 24 min on 16 vCPUs (Intel Xeon)."]}}